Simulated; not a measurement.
{"formula": "Ba4Mn3HfO12", "space_group": "R-3m", "property": "band gap and magnetic moments under pressure", "method": {"name": "r²SCAN+U (U = 1.7 eV on Mn), from cells of slightly less and more volume with the shape and atoms relaxed, at 0 K", "program": "dft", "known_error": "In our tests of r²SCAN on nine mostly stiff crystals without moments, the gap's dE/d ln V was on average 1.0 eV from the measured one and its dE/dP 7 meV per GPa, though a soft crystal's error per GPa can be many times that, and those tests say nothing of a magnet's slopes."}, "notes": ["The slopes leave out spin–orbit coupling, which can change them.", "The remaining notes are on the crystal's structure and ground state.", "In our tests on oxides, the gap in r²SCAN with a U missed measured ones by 0.5 eV on average, and was about as often too wide as too narrow.", "r²SCAN+U can choose the wrong magnetic order, or give one to a crystal that really has none."], "structure": {"cell": {"a": 5.732, "c": 28.128}, "sites": [["Ba", "6c", 0, 0, 0.2145], ["Ba", "6c", 0, 0, 0.3708], ["Mn", "3a", 0, 0, 0], ["Mn", "6c", 0, 0, 0.0889], ["Hf", "3b", 0, 0, 0.5], ["O", "18h", 0.1466, 0.8534, 0.9568], ["O", "18h", 0.1614, 0.8386, 0.1247]], "relaxed_in": "r²SCAN+U (U = 1.7 eV on Mn)", "starting_structure": "a guess, made by putting other elements into another crystal's structure, and relaxing or resizing it with learned potentials"}, "values": {"gap_slope_with_pressure_meV_per_GPa": 37.0, "gap_slope_with_log_volume_eV": -5.0, "least_direct_gap_slope_with_log_volume_eV": -3.98, "log_moment_slope_with_log_volume": 0.4, "hydrostatic_bulk_modulus_GPa": 135}, "ground_state": {"method": "r²SCAN+U", "program": "dft", "energy_above_hull_meV_per_atom": 0, "band_gap_eV": 2.71, "band_gap_with_spin_orbit_eV": 2.7, "magnetic_order": "antiferromagnetic"}, "notes_on_the_results": {"notes": ["With 2% less and more volume (steps of 0.02 in ln V), and the shape and atoms relaxed, in the same magnetic order, the pressure changes by +2.83 and −2.57 GPa, which is a bulk modulus of 135 GPa. Each 1% of volume changes a by 0.35% and c by 0.29%.", "The r²SCAN+U gap changes by +101 meV when squeezed and by −99 meV when stretched, so dE/d ln V is −5.00 eV and dE/dP is 37.0 meV per GPa.", "The least direct gap changes by +79 meV when squeezed and by −80 meV when stretched, so its dE/d ln V is −3.98 eV and its dE/dP is 29.5 meV per GPa.", "The integral of the spin density's size, which is 0.50 μB per atom, changes by −0.79% when squeezed and by +0.82% when stretched, so d ln m/d ln V is 0.40."]}, "run_times": {"this_property": ["r²SCAN+U relaxation in a fixed cell, 5 runs (40 atoms, 100 k-points, spin-polarised): from 26 s (1 step) to 80 s (6 steps) on 16 vCPUs (AMD EPYC), summing to 4.2 min.", "r²SCAN+U single point with band energies, 3 runs (40 atoms, 100 k-points, bands at 16 k-points, spin-polarised): 25 to 29 s each on 16 vCPUs (AMD EPYC), summing to 80 s.", "Together these used 89 vCPU-minutes."]}}